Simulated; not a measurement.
{"formula": "NH4V3O7", "space_group": "P-1", "property": "electric field gradients and quadrupole couplings", "method": {"name": "r²SCAN+U+rVV10 (U = 1 eV on V)", "program": "dft", "known_error": "In our tests on 74 crystals, none a known magnet or with a U, 83 quadrupole couplings lay typically 10% from the measured ones, but small ones can be far off, and in four salts with nearly degenerate d orbitals Fe's Mössbauer splittings were mostly 1.6 to 3 times too large."}, "notes": ["The gradients are for atoms at rest. Vzz is the tensor's principal value of largest size. A coupling is the size of eQVzz/h, for the isotope's tabulated quadrupole moment Q (Stone, IAEA, INDC(NDS)-0833, 2021). A site's number counts its element's sites in the structure's order.", "The gradients are those of the magnetic state, whose order, uneven filling of the orbitals or slight distortion can give a site a gradient or an asymmetry that the structure's symmetry forbids. Where it makes a site's atoms differ, the largest is given. An NQR line leaves out the hyperfine field of that order, which would split it.", "Our tests had no ²H, and no ¹⁴N in a molecule. Where water or a CH₃, NH₃ or NH₄ group turns, a measured coupling is an average, and can be far smaller.", "The remaining notes are on the crystal's structure and ground state.", "r²SCAN+U+rVV10 can choose the wrong magnetic order, or give one to a crystal that really has none.", "A U can give moments to a compound with one d electron that really has none, as it does the metal SrVO₃, and VO₂, whose ions really pair."], "caution": "Some of these results are doubtful; see the notes after them.", "structure": {"cell": {"a": 3.712, "b": 8.264, "c": 9.9, "alpha": 92.7, "beta": 100.34, "gamma": 102.78}, "sites": [["N", "2i", 0.0761, 0.2634, 0.4176], ["H", "2i", 0.0539, 0.6496, 0.628], ["H", "2i", 0.1103, 0.8139, 0.5341], ["H", "2i", 0.1713, 0.1978, 0.3461], ["H", "2i", 0.2961, 0.3229, 0.4937], ["V", "2i", 0.286, 0.8486, 0.2305], ["V", "2i", 0.3446, 0.139, 0.0541], ["V", "2i", 0.3875, 0.4388, 0.8283], ["O", "2i", 0.1342, 0.6143, 0.1581], ["O", "2i", 0.1969, 0.8955, 0.9954], ["O", "2i", 0.2599, 0.1862, 0.8289], ["O", "2i", 0.3348, 0.4889, 0.671], ["O", "2i", 0.3703, 0.8481, 0.3961], ["O", "2i", 0.3958, 0.0967, 0.2208], ["O", "2i", 0.4715, 0.3709, 0.0724]], "relaxed_in": "r²SCAN+U+rVV10 (U = 1 eV on V)", "starting_structure": "a calculated one from the Materials Project"}, "values": {"sites": {"N": {"Vzz_1e21_V_per_m2": -0.42, "asymmetry": 0.36, "isotope": "14N", "quadrupole_coupling_size_MHz": 0.206, "highest_NQR_line_MHz": 0.173}, "H1": {"Vzz_1e21_V_per_m2": 2.87, "asymmetry": 0.01, "isotope": "2H", "quadrupole_coupling_size_MHz": 0.199, "highest_NQR_line_MHz": 0.149}, "H2": {"Vzz_1e21_V_per_m2": 2.76, "asymmetry": 0.03, "isotope": "2H", "quadrupole_coupling_size_MHz": 0.19, "highest_NQR_line_MHz": 0.144}, "H3": {"Vzz_1e21_V_per_m2": 2.88, "asymmetry": 0.01, "isotope": "2H", "quadrupole_coupling_size_MHz": 0.199, "highest_NQR_line_MHz": 0.149}, "H4": {"Vzz_1e21_V_per_m2": 3.21, "asymmetry": 0.01, "isotope": "2H", "quadrupole_coupling_size_MHz": 0.222, "highest_NQR_line_MHz": 0.167}, "V1": {"Vzz_1e21_V_per_m2": 4.96, "asymmetry": 0.31, "Vzz_axis": "towards a neighbouring O", "isotope": "51V", "quadrupole_coupling_size_MHz": 6.23, "highest_NQR_line_MHz": 1.32}, "V2": {"Vzz_1e21_V_per_m2": 8.13, "asymmetry": 0.04, "Vzz_axis": "at 15° to its shortest bond (to O)", "isotope": "51V", "quadrupole_coupling_size_MHz": 10.2, "highest_NQR_line_MHz": 2.19}, "V3": {"Vzz_1e21_V_per_m2": -2.55, "asymmetry": 0.76, "Vzz_axis": "towards a neighbouring O", "isotope": "51V", "quadrupole_coupling_size_MHz": 3.21, "highest_NQR_line_MHz": 0.645}, "O1": {"Vzz_1e21_V_per_m2": -5.43, "asymmetry": 0.89, "isotope": "17O", "quadrupole_coupling_size_MHz": 3.36, "highest_NQR_line_MHz": 0.904}, "O2": {"Vzz_1e21_V_per_m2": 3.22, "asymmetry": 0.56, "isotope": "17O", "quadrupole_coupling_size_MHz": 1.99, "highest_NQR_line_MHz": 0.568}, "O3": {"Vzz_1e21_V_per_m2": -1.96, "asymmetry": 0.6, "isotope": "17O", "quadrupole_coupling_size_MHz": 1.21, "highest_NQR_line_MHz": 0.343}, "O4": {"Vzz_1e21_V_per_m2": 0.57, "asymmetry": 0.81, "isotope": "17O", "quadrupole_coupling_size_MHz": 0.351, "highest_NQR_line_MHz": 0.096}, "O5": {"Vzz_1e21_V_per_m2": -1.8, "asymmetry": 0.06, "isotope": "17O", "quadrupole_coupling_size_MHz": 1.11, "highest_NQR_line_MHz": 0.334}, "O6": {"Vzz_1e21_V_per_m2": -1.38, "asymmetry": 0.74, "isotope": "17O", "quadrupole_coupling_size_MHz": 0.856, "highest_NQR_line_MHz": 0.236}, "O7": {"Vzz_1e21_V_per_m2": -3.73, "asymmetry": 0.2, "isotope": "17O", "quadrupole_coupling_size_MHz": 2.31, "highest_NQR_line_MHz": 0.686}}}, "ground_state": {"method": "r²SCAN+U+rVV10", "program": "dft", "energy_above_hull_meV_per_atom": 40, "magnetic_order": "ferromagnetic", "kind_of_order_is_decided_in_this_method": false}, "notes_on_the_results": {"notes": ["By Löwdin's projections, V1's d orbitals hold 3.28 electrons, and dxy + dx²−y² − (dxz + dyz)/2 − dz² is +0.28, with z along the axis of Vzz; V2's d orbitals hold 3.19 electrons, and dxy + dx²−y² − (dxz + dyz)/2 − dz² is +0.42, with z along the axis of Vzz; V3's d orbitals hold 3.20 electrons, and dxy + dx²−y² − (dxz + dyz)/2 − dz² is −0.01, with z along the axis of Vzz. These counts move charge from anions to cations, so they compare only between sites with like neighbours, and to about 0.03 electron. A positive imbalance makes Vzz more positive, but uneven p orbitals, which aren't counted, often outweigh it.", "Where the asymmetry is near 1, Vzz's sign and axis say little.", "The remaining notes are on the crystal's structure and ground state.", "The crystal's relaxation began in space group C2/m with 30 atoms in the primitive cell, and didn't keep that symmetry.", "The magnetic order is undecided, since an order that lay near or below parallel spins in rougher runs has no final run on this structure.", "The electrons with a U may settle in several states, and this is the lowest that a search found in this cell."]}, "run_times": {"this_property": ["r²SCAN+U+rVV10 single point with electric field gradients (60 atoms, 75 k-points, spin-polarised): 2.4 min on 16 vCPUs (AMD EPYC).", "r²SCAN+U+rVV10 single point (60 atoms, 75 k-points, spin-polarised): 2.6 min on 16 vCPUs (AMD EPYC).", "Together these used 80 vCPU-minutes."]}}